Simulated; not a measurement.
{"formula": "RbTaMoO6", "space_group": "Imma", "property": "refractive index and optical absorption", "method": {"name": "r²SCAN by independent particles, moved to HSE06's gap, without excitons, local fields, phonons or spin–orbit coupling", "program": "dft", "known_error": "In our tests on 54 crystals with direct gaps over 1.2 eV, it missed the refractive index measured below the gap by 3% on average, while Abbe numbers were about a quarter too high, and absorption near the edge was often only half the measured."}, "notes": ["The onsets share the error of HSE06's gap. In our tests on 25 oxides of early transition metals to which it gave 2 to 4 eV, HSE06 missed the measured gap, mostly an edge of absorption, by 0.4 eV on average, and was usually too wide.", "Coordinates of k are in the reciprocal axes of the conventional cell.", "The remaining notes are on the crystal's structure and ground state.", "The gap in r²SCAN is typically 20 to 30% too narrow, by our tests."], "structure": {"cell": {"a": 7.284, "b": 7.346, "c": 10.365}, "sites": [["Rb", "4e", 0, 0.25, 0.6336], ["Ta", "4a", 0, 0, 0], ["Mo", "4c", 0.25, 0.25, 0.25], ["O", "4e", 0, 0.25, 0.3071], ["O", "4e", 0, 0.25, 0.9344], ["O", "16j", 0.1902, 0.0679, 0.1276]], "relaxed_in": "r²SCAN", "starting_structure": "a calculated one from the Alexandria database"}, "values": {"refractive_index_at_long_wavelengths": 2.23, "electronic_permittivity": 4.99, "refractive_index_at_589_nm": 2.37, "refractive_index_at_589_nm_by_polarisation": {"along a": 2.4, "along b": 2.34, "along c": 2.37}, "birefringence_at_long_wavelengths": 0.041, "birefringence_at_589_nm": 0.062, "abbe_number": 12, "onset_of_direct_absorption_at_1_per_μm_eV": 3.61, "onset_above_band_gap_eV": 0.15, "onset_of_direct_absorption_at_10_per_μm_eV": 3.9, "direct_absorption_at_589_nm_per_μm": 0, "efficiency_of_an_ideal_solar_cell_0.5_μm_thick_by_direct_absorption_percent": 0.8}, "ground_state": {"method": "r²SCAN", "program": "dft", "energy_above_hull_meV_per_atom": 31, "magnetic_order": "none"}, "notes_on_the_results": {"notes": ["Every transition is moved up by 0.90 eV, which makes the least direct gap 3.53 eV, as in HSE06. The band gap in HSE06 is 3.46 eV, and without phonons nothing is absorbed between the two.", "The transition across r²SCAN's least direct gap, at the zone-boundary point k = (0, 0, 1), is forbidden or nearly so: its Kane energy 2|p|²/m is under 0.01 eV. The first transition at that point whose mean Kane energy is 1 eV or more lies 0.48 eV higher.", "Some polarisation reaches 1 per μm at 3.58 eV, and at 3.69 eV all of them do, a spread of 0.11 eV. By axis, it is first reached at 3.69 eV along a, 3.58 eV along b and 3.61 eV along c.", "Up to 11 eV, the mean ε₂, smoothed by 0.1 eV, has peaks of 13 at 4.5 eV and 4.7 at 6.3 eV.", "The remaining notes are on the crystal's structure and ground state.", "The crystal lies 31 meV per atom above another structure of this formula, one from our own calculations in space group Ima2."]}, "run_times": {"this_property": ["HSE06 single point with band energies (18 atoms, 45 k-points, bands at 7 k-points): 24 s on 16 vCPUs (AMD EPYC).", "r²SCAN single point with independent-particle optics (18 atoms, 72 k-points, 36-point k-mesh for the optics, 150 bands, k·p interpolation between the k-points): 66 s on 4 vCPUs (AMD EPYC).", "r²SCAN single point with independent-particle optics (18 atoms, 72 k-points, 1 k-point for the optics, 50 empty bands): 18 s on 4 vCPUs (AMD EPYC).", "Together these used 12 vCPU-minutes."]}}